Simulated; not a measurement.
{"formula": "K2MnV2O7", "space_group": "P-42_1m", "property": "electronic permittivity and Born charges", "method": {"name": "HSE06 perturbation theory, with the ions held, on the structure from r²SCAN+U (U = 1.7 eV on Mn and 1 eV on V), in its magnetic order", "program": "dft", "known_error": "In our tests of HSE06 on 15 magnetic insulators, beside four in which it gave no value or didn't finish, the electronic permittivity was typically 6% from the measured one, and no crystal's mean error was much over 10%, except in two compounds of Eu, whose values were 20 and 51% too high."}, "notes": ["The indices and the reflectance, at normal incidence, hold well below the gap and above the vibrations, and the polarisability is by Clausius and Mossotti's relation. A single permittivity is a mean over directions, and the single index and the reflectance follow from the mean electronic permittivity. The principal indices are listed lowest first, and the birefringence is their spread.", "Tensors have x along a and y in the plane of a and b, and a Born tensor is that of the atom at its site's listed position, with a row for each direction of the field. An element's sites are numbered in the structure's order.", "The structure's stability wasn't tested in HSE06.", "The remaining notes are on the crystal's structure and ground state.", "In our tests on oxides of divalent Mn or Ni, the gap in r²SCAN with a U was mostly too narrow, by up to 1.8 eV.", "r²SCAN+U can choose the wrong magnetic order, or give one to a crystal that really has none."], "structure": {"cell": {"a": 8.607, "c": 5.527}, "sites": [["K", "4e", 0.1612, 0.6612, 0.4904], ["Mn", "2a", 0, 0, 0], ["V", "4e", 0.3597, 0.8597, 0.0566], ["O", "2c", 0, 0.5, 0.8401], ["O", "4e", 0.3549, 0.8549, 0.7582], ["O", "8f", 0.0877, 0.1852, 0.8215]], "relaxed_in": "r²SCAN+U (U = 1.7 eV on Mn and 1 eV on V)", "starting_structure": "a calculated one from the Materials Project"}, "values": {"electronic_permittivity": 2.89, "refractive_index": 1.7, "principal_refractive_indices": [1.592, 1.75, 1.75], "birefringence": 0.158, "reflectance_below_the_gap": 0.067, "electronic_polarisability_Å3_per_formula_unit": 18.9, "electronic_permittivity_tensor": [[3.06, 0, 0], [0, 3.06, 0], [0, 0, 2.53]], "born_charges_e": [{"site": "K", "mean": 1.21, "tensor": [[1.09, 0.2, -0.11], [0.2, 1.09, -0.11], [0.05, 0.05, 1.46]]}, {"site": "Mn", "mean": 2.29, "tensor": [[2.93, -0.17, 0], [0.17, 2.93, 0], [0, 0, 1.02]]}, {"site": "V", "mean": 3.56, "tensor": [[3.88, 0.18, -0.03], [0.18, 3.88, -0.03], [-0.1, -0.1, 2.91]]}, {"site": "O1", "mean": -2.12, "tensor": [[-2.74, 2.08, 0], [2.08, -2.74, 0], [0, 0, -0.9]]}, {"site": "O2", "mean": -1.32, "tensor": [[-0.77, -0.11, 0.03], [-0.11, -0.77, 0.03], [-0.04, -0.04, -2.42]]}, {"site": "O3", "mean": -1.77, "tensor": [[-1.2, -0.63, -0.15], [-0.7, -3.1, -0.52], [-0.13, -0.44, -1.0]]}]}, "ground_state": {"method": "r²SCAN+U", "program": "dft", "energy_above_hull_meV_per_atom": 0, "magnetic_order": "antiferromagnetic"}, "run_times": {"this_property": ["HSE06 single point (24 atoms, 12 k-points, spin-polarised): 30 s on 16 vCPUs (AMD EPYC).", "HSE06 DFPT permittivity and Born charges with their ground state (24 atoms, 12 k-points, further k-points of its own for the field's response, spin-polarised): 4.1 min on 32 vCPUs (AMD EPYC).", "Together these used 2.3 vCPU-hours."]}}